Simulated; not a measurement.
{"formula": "TbNiC2", "space_group": "Amm2", "property": "electron–phonon coupling and superconductivity", "method": {"name": "Harmonic phonons and their coupling to the electrons by linear response in r²SCAN, without spin–orbit coupling, and then the isotropic Eliashberg equations, with an assumed μ* of 0.13, the conventional value (arXiv:cond-mat/9604124), which we take at the phonons' root mean square energy", "program": "our DFT code", "known_error": "In our tests on 39 superconductors it gave 0.3 to 5.5 times the measured transition temperature, and typically 1.3 times, on 20 its λ was typically 1.5 times the value inferred from experiment, and a few metals that hardly superconduct, or don't, got transitions of up to 12 K, but no crystal in those tests has 4f moments."}, "notes": ["The mesh of phonons stands for a supercell 11 Å wide. The electrons' smearing of 0.4 eV, with which the phonons were calculated, can hide a weak charge-density wave. For the sums over the Fermi surface, the phonons and their coupling were interpolated onto a much denser mesh.", "With an eighth of the points on the mesh for the Fermi surface, λ comes out within 1%, and the transition within 0.1 K. The full mesh's density of states is within 3% of the converged one. The phonons' own mesh wasn't refined. At q = (0, 0, 1), q = (0, 0.5, 0.5), q = (0.5, 0, 1) and q = (0.5, 0.5, 0.5) in the reciprocal axes of the cell that is given, where a distortion would double the primitive cell, the phonons are merely interpolated, so an instability there could be missed.", "The 4f moments of Tb, which would break the pairs and could remove any transition, are left out.", "In our test, V and two compounds of Ni got three to five times their measured transitions, and other crystals that are rich in V, Cr or Ni may too.", "Our own script gets the gap at 0 K, which is Δ and not 2Δ, from the isotropic transition by Mitrović's fit, the coherence length from that gap, and the penetration depth from λ and the plasma energy, as means over directions for a crystal without defects.", "The remaining notes are on the crystal's structure and ground state.", "Tb is calculated as trivalent, with its 4f electrons held in the core, so their moment and levels are left out. Its PAW file is pslibrary's, regenerated with an added f projector that was set by agreement with VASP."], "values": {"electron_phonon_coupling_lambda": 0.55, "lambda_by_the_element_that_moves": {"Tb": 0.18, "Ni": 0.12, "C": 0.25}, "three_lowest_branches_share_of_lambda_percent": 42, "most_strongly_coupled_share_of_the_zone_that_gives_half_of_lambda_percent": 16, "superconducting_temperature_without_4f_moments_K": 2.6, "superconducting_temperature_at_other_mu_star_without_4f_moments_K": {"0.10": 4.0, "0.16": 1.5}, "superconducting_temperature_anisotropic_without_4f_moments_K": 2.6, "superconducting_temperature_by_mcmillans_formula_without_4f_moments_K": 3.2, "superconducting_temperature_by_allen_and_dynes_formula_without_4f_moments_K": 3.3, "superconducting_gap_without_4f_moments_meV": 0.39, "gap_spread_without_4f_moments_percent": 35, "london_penetration_depth_without_4f_moments_nm": 77, "coherence_length_without_4f_moments_nm": 140, "sommerfeld_coefficient_with_phonon_enhancement_mJ_per_K2_per_mol_of_formula_units": 4.1, "states_of_both_spins_at_fermi_level_per_eV_per_atom": 0.28, "plasma_energy_eV": 3.2, "root_mean_square_fermi_speed_1e6_m_per_s": 0.41, "coupling_weighted_logarithmic_mean_phonon_energy_meV": 24, "coupling_weighted_root_mean_square_phonon_energy_meV": 43, "lambda_times_mean_square_phonon_energy_meV2": 1000, "phonon_energy_below_which_half_of_lambda_lies_meV": 22, "highest_phonon_energy_meV": 170}, "structure": {"cell": {"a": 3.627, "b": 4.483, "c": 5.991}, "sites": [["Tb", "2a", 0, 0, 0], ["Ni", "2b", 0.5, 0, 0.3901], ["C", "4e", 0.5, 0.1524, 0.6996]], "relaxed_in": "r²SCAN", "starting_structure": "a calculated one from the Materials Project"}, "ground_state": {"method": "r²SCAN", "program": "our DFT code", "energy_above_hull_meV_per_atom": 0, "magnetic_order_without_4f_moments": "none"}, "notes_on_the_results": {"notes": ["The anisotropic transition temperature is from equations that let the gap vary over the Fermi surface, and follow the density of states away from the Fermi level. At a quarter of that temperature, the middle 90% of the states at the Fermi level have gaps of 0.33 to 0.47 meV, a spread of 35% of their mean."]}, "run_times": {"this_property": ["Our DFT code, r²SCAN single point (4 atoms, 180 k-points): 10 s on 4 vCPUs (Intel Xeon).", "Our DFT code, r²SCAN relaxation (4 atoms, 800 k-points, 4 steps): 16 s on 4 vCPUs (Intel Xeon).", "Our DFT code, r²SCAN relaxation (4 atoms, 4,050 k-points, 3 steps): 21 s on 16 vCPUs (Intel Xeon).", "Our DFT code, r²SCAN DFPT electron–phonon coupling with its ground state, Boltzmann resistivity and Eliashberg equations (4 atoms, 972 k-points, 36-point q-mesh, 18,432-point fine k- and q-mesh): 9.6 min on 60 vCPUs (Intel Xeon).", "Together these used 9.7 vCPU-hours."]}}